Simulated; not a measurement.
{"formula": "Mg2SiTe4", "space_group": "I-42m", "property": "spin–orbit splittings at the band edges", "method": {"name": "r²SCAN with spin–orbit coupling", "program": "dft", "known_error": "In our tests on 11 semiconductors with no atom heavier than tellurium, r²SCAN's split-off energies were typically 5% under the measured ones (in Carrier and Wei, arXiv:cond-mat/0403409), while its gaps are usually too narrow, and its spin splittings have had only one test against measurement (Sakano et al., arXiv:1205.3005)."}, "notes": ["The bands, and so the gap, were made self-consistent with spin–orbit coupling, with no atom moved.", "Coordinates of k are in the reciprocal axes of the conventional cell.", "The remaining notes are on the crystal's structure and ground state.", "The gap in r²SCAN+rVV10 is typically 20 to 30% too narrow, by our tests."], "caution": "The crystal's structure or ground state is in some doubt; see the notes after the results.", "values": {"r²SCAN_gap_without_the_coupling_eV": 1.85, "r²SCAN_gap_with_the_coupling_eV": 1.76, "valence_top_at": "near k = (0.06, 0, 0)", "conduction_bottom_at": "zone-boundary point k = (0, 0, 1)", "valence_spin_splitting_meV": 49, "valence_spin_splitting_coefficient_α_eV_Å": 0.36, "conduction_spin_splitting_meV": 0, "conduction_spin_splitting_coefficient_α_eV_Å": 0.07}, "structure": {"cell": {"a": 6.586, "c": 10.943}, "sites": [["Mg", "4d", 0, 0.5, 0.25], ["Si", "2a", 0, 0, 0], ["Te", "8i", 0.2377, 0.2377, 0.1096]], "relaxed_in": "r²SCAN+rVV10", "starting_structure": "a calculated one from the Alexandria database"}, "ground_state": {"method": "r²SCAN+rVV10", "program": "dft", "energy_above_hull_meV_per_atom": 42, "magnetic_order": "none"}, "notes_on_the_results": {"notes": ["Without the coupling, neither edge is a threefold level that lies clear of the other bands, so no split-off energy is given.", "Spins at the valence edge: the band's two branches lie 49 meV apart. The edge lies 0.060 Å⁻¹ from Γ, where time reversal makes them meet, and 8.8 meV higher than the band there. Near Γ they part by 2αk, with a linear coefficient α of 0.36 eV Å across [0 0 1] and next to nothing along it. The spins turn the opposite way to k as k goes round the point, in Dresselhaus's pattern. Their component along any one axis makes up at most 50% of their squared length, with each direction of k weighted by its splitting squared. Rashba's pattern makes up 0% of the spins' squared length, with the same weights.", "Spins at the conduction edge: the band's two branches lie within 1 meV of each other. Near the zone-boundary point k = (0, 0, 1) they part by 2αk, with a linear coefficient α of 0.07 eV Å across [0 0 1] and next to nothing along it. The spins turn the opposite way to k as k goes round the point, in Dresselhaus's pattern. Their component along any one axis makes up at most 50% of their squared length, with each direction of k weighted by its splitting squared. Rashba's pattern makes up 0% of the spins' squared length, with the same weights.", "The remaining notes are on the crystal's structure and ground state.", "Another structure of this formula, one built by analogy with a form of Mg₂SiSe₄, in space group Pnma, lies 32 meV per atom below the crystal."]}, "run_times": {"this_property": ["r²SCAN single point, 2 runs (7 atoms): 11 s (75 k-points) and 17 s (200 k-points) on 4 vCPUs (Intel Xeon).", "r²SCAN single point with band energies, 2 runs (7 atoms, 75 k-points): 20 s (bands at 30 k-points) and 22 s (bands at 50 k-points) on 4 vCPUs (Intel Xeon).", "r²SCAN+SOC single point with band energies (7 atoms, 75 k-points, with a search for the band edges over many further k-points): 31 s on 16 vCPUs (Intel Xeon).", "Together these used 13 vCPU-minutes."]}}